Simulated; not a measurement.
{"material": "amorphous Al₅₃Si₄₇ oxide", "family": "amorphous high-κ oxides", "design": {"base": "Al", "second": "Si", "second_percent": 47, "third": null, "third_percent": 0, "fourth": null, "fourth_percent": 0, "nitrogen": 0}, "nominal_atomic_percent": {"Al": 19.38, "O": 63.44, "Si": 17.18}, "method": "One cell of this glass, which learned potentials quenched from the melt and DFT then relaxed. One cell's values scatter about the glass's. Springs kept the hot anions from pairing. So fast a quench leaves more disorder than a real glass has, and the composition may really crystallise or unmix. VASP then calculated the cells in r²SCAN+rVV10 at one k-point, without spin. A cell counts as relaxed if no force is over 0.15 eV/Å. A learned potential proposes how the ions follow a strain or a field, and directions in which it slides are pinned. That can leave one cell's modulus a fifth too high. The moduli are Voigt's averages, an upper bound. Neighbours are counted within 1.32 times the cation's usual distance to its three nearest anions, and their means are over the cations. The mean bond length averages each kind of bond's median. The formation energy is from the elements' crystals and molecules, whose runs had their own cutoff and k-meshes, with no correction. The electrons' responses are plain r²SCAN's. The spectrum is of independent electrons on a finer mesh, with the empty bands raised by HSE06's shift. Tauc's line is fitted where α is 30,000 to 200,000 per cm, and no gap is given where it ends well below the cells' lowest transitions. The index is at 633 nm, from ε∞ in a finite field, with that spectrum's dispersion.", "check_against_measurements": {"summary": "Against measurements on dense films and bulk glasses of oxides and oxynitrides, this method's mean error, and its root-mean-square error in a change, were: density 1% low and 5% (45 cases); Young's modulus 18% low and 21% (29 cases); index 1% high and 3% (34 cases); dielectric constant κ 3% low and 37% (76 cases); Tauc gap 13% low and 23% (31 cases, and 1 with no value). Over amorphous materials of all sorts, they were 1% high and 2% for 50 bond lengths, and 1% high and 13% for 53 coordination numbers. No formation energy or thermal conductivity was compared.", "properties": {"density": {"bar": "met", "least_change_taken_as_resolved": "12%"}, "Young's modulus": {"bar": "missed, with an error in a change of 21% (23% among films), against a bar of 11% and 64% for predicting no change", "least_change_taken_as_resolved": "26%"}, "refractive index": {"bar": "missed, with an error in a change of 4.1% among films, against a bar of 3.5% and 19% for predicting no change", "least_change_taken_as_resolved": "7%"}, "dielectric constant κ": {"bar": "missed, with an error in a change of 37% (45% among films), against a bar of 15% and 90% for predicting no change", "least_change_taken_as_resolved": "57%"}, "Tauc gap": {"bar": "missed, with an error in a change of 23%, against a bar of 9% and 39% for predicting no change", "least_change_taken_as_resolved": "26%"}, "mean bond length": {"bar": "missed, with an error in a change of 2.7% among films, against a bar of 2% and 22% for predicting no change", "least_change_taken_as_resolved": "4%"}, "mean coordination number": {"bar": "missed, with an error in a change of 13% (15% among films), against a bar of 10% and 69% for predicting no change", "least_change_taken_as_resolved": "17%"}}}, "atoms_in_the_cell": {"Al": 20, "O": 66, "Si": 18}, "density_g_per_cm3": 2.637, "youngs_modulus_gpa": 102.748, "mean_coordination": 4.184, "mean_bond_length_angstrom": 1.714, "formation_energy_ev_per_atom": -3.052, "static_dielectric_constant": 6.214, "refractive_index": 1.565, "tauc_gap_ev": 6.326, "bulk_modulus_gpa": 72.62, "shear_modulus_gpa": 40.638, "electronic_dielectric_constant": 2.418, "hse06_gap_between_levels_at_gamma_ev": 5.872, "failures": [], "structure_from_the_learned_potential": {"cubic_cell_side_angstrom": 11.013, "positions_angstrom": {"Al": [[9.636, 9.704, 2.14], [4.699, 2.032, 7.861], [4.182, 3.903, 1.511], [10.354, 7.43, 6.314], [5.451, 5.03, 3.682], [5.084, 1.515, 10.794], [6.754, 3.002, 1.529], [8.772, 5.496, 10.984], [5.438, 0.01, 5.69], [2.648, 1.267, 1.525], [7.416, 8.836, 6.772], [2.52, 2.965, 9.878], [3.263, 9.58, 3.521], [1.612, 9.836, 1.605], [4.902, 8.449, 7.701], [7.388, 2.511, 4.767], [0.908, 9.253, 7.48], [0.463, 10.245, 4.636], [2.089, 3.377, 6.654], [4.794, 7.205, 2.013]], "O": [[4.083, 0.894, 6.635], [3.14, 10.819, 2.285], [1.194, 4.493, 3.7], [8.375, 9.976, 7.582], [8.891, 7.341, 7.268], [7.899, 6.193, 9.662], [7.529, 5.117, 7.304], [4.951, 5.124, 7.127], [2.554, 9.798, 7.355], [10.185, 2.614, 1.823], [0.844, 2.835, 9.649], [9.636, 4.782, 3.321], [5.788, 9.705, 6.783], [10.848, 9.876, 8.641], [1.514, 0.277, 5.566], [0.313, 5.05, 8.355], [10.721, 6.133, 5.281], [6.065, 2.827, 7.156], [5.255, 8.701, 0.788], [8.647, 8.509, 2.817], [9.574, 6.782, 0.788], [0.793, 7.433, 7.495], [6.489, 1.055, 4.914], [8.046, 4.352, 1.25], [3.836, 7.464, 6.734], [2.871, 2.862, 2.365], [2.764, 2.954, 5.097], [5.533, 3.484, 2.764], [0.032, 8.875, 1.334], [8.994, 0.433, 9.682], [5.245, 1.142, 9.176], [9.547, 3.177, 8.233], [9.532, 0.258, 1.278], [10.937, 9.089, 5.892], [8.868, 2.669, 5.67], [3.224, 1.735, 10.942], [1.201, 6.557, 0.414], [0.435, 2.984, 6.486], [10.325, 10.896, 3.405], [7.926, 2.69, 3.046], [4.189, 5.646, 4.725], [1.485, 9.449, 3.45], [4.467, 5.505, 2.136], [3.796, 6.975, 0.197], [10.059, 0.871, 7.214], [3.904, 10.236, 4.999], [9.991, 4.405, 10.519], [7.465, 1.756, 0.446], [6.331, 9.6, 2.897], [0.844, 1.841, 3.477], [7.419, 8.382, 5.088], [2.501, 6.258, 9.164], [3.711, 8.09, 2.935], [4.38, 8.811, 9.291], [6.342, 6.951, 3.033], [2.932, 4.431, 11.004], [7.524, 10.1, 0.509], [0.983, 0.565, 1.324], [0.286, 6.757, 2.828], [6.527, 7.582, 7.817], [2.565, 9.289, 0.22], [6.527, 4.209, 5.029], [5.312, 0.344, 1.05], [3.123, 2.943, 8.145], [2.36, 5.284, 6.736], [5.351, 3.172, 0.368]], "Si": [[1.472, 6.039, 7.955], [8.354, 0.478, 0.125], [2.9, 10.852, 6.198], [7.206, 8.303, 3.515], [3.893, 5.96, 6.237], [10.799, 1.175, 2.326], [2.55, 6.012, 10.764], [7.74, 6.494, 8.113], [1.894, 3.044, 3.753], [3.913, 8.595, 10.764], [11.002, 7.188, 1.309], [10.981, 5.539, 3.83], [10.648, 3.804, 9.226], [9.073, 3.641, 2.372], [6.115, 10.025, 1.337], [9.548, 10.78, 8.287], [6.288, 4.322, 6.673], [9.954, 2.445, 6.826]]}}, "structure_relaxed_by_dft": {"cubic_cell_side_angstrom": 10.978, "positions_angstrom": {"Al": [[9.595, 9.678, 2.137], [4.701, 2.016, 7.847], [4.164, 3.882, 1.508], [10.321, 7.413, 6.305], [5.447, 5.031, 3.654], [5.08, 1.506, 10.764], [6.735, 2.993, 1.52], [8.725, 5.484, 10.956], [5.415, 0.013, 5.652], [2.65, 1.253, 1.522], [7.395, 8.801, 6.749], [2.511, 2.947, 9.849], [3.239, 9.538, 3.517], [1.601, 9.803, 1.594], [4.882, 8.429, 7.663], [7.366, 2.505, 4.737], [0.907, 9.228, 7.462], [0.442, 10.231, 4.632], [2.1, 3.358, 6.633], [4.756, 7.17, 1.989]], "O": [[4.08, 0.897, 6.619], [3.136, 10.771, 2.279], [1.215, 4.492, 3.69], [8.338, 9.965, 7.538], [8.864, 7.334, 7.266], [7.841, 6.178, 9.645], [7.518, 5.105, 7.273], [4.939, 5.11, 7.11], [2.554, 9.774, 7.351], [10.167, 2.626, 1.796], [0.838, 2.818, 9.612], [9.614, 4.771, 3.319], [5.772, 9.674, 6.742], [10.806, 9.836, 8.626], [1.5, 0.291, 5.562], [0.296, 5.047, 8.339], [10.698, 6.112, 5.284], [6.058, 2.811, 7.132], [5.237, 8.679, 0.791], [8.627, 8.465, 2.813], [9.533, 6.768, 0.782], [0.797, 7.415, 7.47], [6.466, 1.046, 4.858], [8.008, 4.353, 1.253], [3.81, 7.444, 6.706], [2.868, 2.842, 2.357], [2.781, 2.93, 5.083], [5.524, 3.473, 2.756], [0.024, 8.855, 1.326], [8.957, 0.441, 9.639], [5.249, 1.109, 9.152], [9.507, 3.164, 8.203], [9.507, 0.269, 1.269], [10.893, 9.069, 5.88], [8.846, 2.656, 5.637], [3.219, 1.716, 10.905], [1.195, 6.532, 0.415], [0.442, 2.992, 6.457], [10.273, 10.872, 3.399], [7.914, 2.672, 3.025], [4.181, 5.62, 4.704], [1.46, 9.434, 3.445], [4.424, 5.479, 2.126], [3.79, 6.954, 0.202], [10.055, 0.867, 7.183], [3.883, 10.205, 4.986], [9.944, 4.389, 10.497], [7.437, 1.758, 0.432], [6.313, 9.554, 2.908], [0.832, 1.84, 3.473], [7.391, 8.298, 5.081], [2.503, 6.235, 9.132], [3.692, 8.055, 2.93], [4.379, 8.785, 9.257], [6.315, 6.899, 3.012], [2.917, 4.404, 10.972], [7.506, 10.065, 0.52], [0.985, 0.566, 1.317], [0.289, 6.752, 2.825], [6.492, 7.559, 7.786], [2.549, 9.261, 0.209], [6.517, 4.199, 5.004], [5.303, 0.359, 1.077], [3.124, 2.929, 8.126], [2.352, 5.255, 6.713], [5.331, 3.165, 0.358]], "Si": [[1.467, 6.019, 7.929], [8.33, 0.48, 0.118], [2.888, 10.829, 6.189], [7.185, 8.245, 3.506], [3.877, 5.937, 6.213], [10.758, 1.18, 2.311], [2.543, 5.986, 10.732], [7.708, 6.479, 8.093], [1.898, 3.033, 3.745], [3.903, 8.573, 10.727], [10.961, 7.171, 1.304], [10.961, 5.53, 3.827], [10.604, 3.792, 9.202], [9.051, 3.639, 2.36], [6.096, 9.994, 1.352], [9.518, 10.749, 8.254], [6.277, 4.308, 6.648], [9.932, 2.44, 6.796]]}}, "run_times": ["melt and quench on the learned potential PET-MAD-S 1.6 (with VASP's single points, to correct its pressure), 6 runs (96 to 104 atoms): 4,921 to 7,424 s each on 4 vCPUs (AMD EPYC).", "r²SCAN+rVV10 relaxation in VASP, 6 runs (96 to 104 atoms): 183 to 392 s each on 16 vCPUs (AMD EPYC, Intel Xeon).", "r²SCAN response to a field in VASP, 4 runs (101 to 104 atoms): 513 to 1,303 s each on 16 vCPUs (AMD EPYC, Intel Xeon).", "r²SCAN+rVV10 force constants in VASP, 4 runs (101 to 104 atoms): 355 to 579 s each on 16 vCPUs (AMD EPYC).", "r²SCAN+rVV10 elastic constants in VASP, 6 runs (96 to 104 atoms): 469 to 1,072 s each on 16 vCPUs (AMD EPYC, Intel Xeon).", "HSE06 levels in VASP, 4 runs (101 to 104 atoms): 97 to 164 s each on 16 vCPUs (AMD EPYC, Intel Xeon).", "r²SCAN optical spectrum in VASP, 4 runs (101 to 104 atoms): 340 to 608 s each on 16 vCPUs (AMD EPYC).", "r²SCAN response to a field in VASP (again, by damped steps, as the Born charges had missed their sum rule) (104 atoms): 1,266 s on 16 vCPUs (Intel Xeon)."]}